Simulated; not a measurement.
{"formula": "Si", "space_group": "Fd-3m", "property": "point defect", "of": {"defect": "interstitial P"}, "method": {"name": "HSE06 supercell at one k-point, with the atoms relaxed from where r²SCAN left them after a search in PBEsol, and corrected for its size, with r²SCAN's changes of energy in a larger supercell of 256 atoms", "program": "VASP 6.6.1, with our DFT code for the band gap and the permittivities, our DFT code for the step to the valence-band top, and pydefect 0.10.1 for the correction", "known_error": "This sort of defect wasn't checked systematically, but donors' levels deeper than 0.1 eV were 0.3 eV from measured ones on average, and anion vacancies' 0.5 eV; those tests had no larger supercell and no relaxation in the hybrid. This method failed a later check on impurities of many sorts, though it would have passed without the cases in Ge. It missed 11 of 52 measured levels, and we allowed at most a fifth. With each missed one put at a band edge, it was off by 17% of the gap on average, and a guess of mid-gap by 24%. That leaves out 54 more, which it hadn't settled or hadn't been run for. Of the 33 in hosts other than Ge it missed 2, and was off by 9%, against that guess's 24%. Any check of this hybrid's levels against measurement, here or in the notes, used r²SCAN's step from the supercell's highest filled level to the valence-band top. None was repeated with the hybrid's own step, which is used here. That step is calculated in our DFT code, and is taken to be the same in VASP. None of our checks against measurement used the larger supercell that is used here, or its k-point."}, "notes": ["Each charge's spin was chosen at a k-point that splits degenerate levels, and in PBEsol unless another came close there, so a higher one may be the true one. Only its likeliest places were calculated, so a lower one may have been missed. Only the nearest neighbours are listed, so longer bonds may be left out."], "caution": "Some of these results are doubtful; see the notes after them.", "values": {"host_band_gap_eV": 1.15, "stable_charges": [1, 0, -1], "transition_levels": [{"charges": "+1/0", "above_valence_band_eV": 0.47, "below_conduction_band_eV": 0.68}, {"charges": "0/-1", "above_valence_band_eV": 0.66, "below_conduction_band_eV": 0.49}]}, "structure": {"origin_choice": 2, "cell": {"a": 5.444}, "sites": [["Si", "8a", 0.125, 0.125, 0.125]], "relaxed_in": "r²SCAN", "starting_structure": "a measured one from the Crystallography Open Database"}, "ground_state": {"method": "r²SCAN", "program": "our DFT code", "energy_above_hull_meV_per_atom": 0, "magnetic_order": "none"}, "notes_on_the_results": {"notes": ["Charges from +1 to −3 were calculated, in a supercell of 54 atoms whose images lie 11.5 Å apart. There, at one mean-value k-point, away from Γ, VASP relaxed 19 defect structures with PBEsol, and then, with r²SCAN, the best at each charge that the defect held. A relaxation stops, often at its first step in the second functional, once it is predicted to gain under 4 meV more in the first or 8 meV in the second, and that gain is counted. One that runs out of steps may have up to 50 meV left. The size correction (after Kumagai and Oba) uses a static permittivity of 11.7.", "VASP then relaxed the perfect cell and five of the defect's structures in HSE06, on the same lattice. The perfect cell's atoms hardly moved. The valence-band top is the perfect cell's highest level, moved by HSE06's own step from its k-point to the true top, and the gap of 1.1 eV is HSE06's by our DFT code. The step from the perfect cell's highest filled level to the valence-band top is 0.23 eV, by two HSE06 runs in our DFT code on r²SCAN's structures: the perfect supercell at its one k-point, and the crystal's own cell on a k-mesh. Having only one k-point shifts that level, usually downwards through the exact exchange, and counting the step from it cancels that error.", "With r²SCAN, VASP also relaxed the states that come within 1 eV of being stable in a larger supercell, of 256 atoms whose images lie 18.9 Å apart, and corrected them likewise. That changed their energies by +0.13 eV at +1, +0.13 eV at 0 and −0.06 eV at −1. That cell is body-centred cubic, and its one k-point, the zone's corner P, at (¼, ¼, ¼), keeps the whole symmetry of a tetrahedral site. The first cell's k-point doesn't, and so it splits degenerate levels, and can lower a defect's energy and distort it falsely. So a distortion that is described here may be partly or wholly false. HSE06 wasn't run in that cell, and its energies at those charges are given the same changes. A still larger cell might move a level by up to as much again, either way.", "The structure changes from the first supercell to the larger, by about 0.3 Å at a charge of 0 and 0.5 Å at a charge of −1. So that change of energy includes a change of form, which the hybrid may not share, and the levels beside such a charge are less sure.", "As the Fermi level rises through the gap, the defect's charge goes from +1 to 0, then −1. (+1/0) lies 0.47 eV above the valence-band top and 0.68 eV below the conduction-band bottom. (0/−1) lies 0.66 eV above the valence-band top and 0.49 eV below the conduction-band bottom.", "At a charge of −1, it has 3 Si at 2.11 to 2.57 Å, and one Si atom has moved 0.7 Å away from it. At a charge of 0, with one unpaired electron and 54% of the atoms' spin on one P, it has 2 Si at 2.15 to 2.20 Å, and one Si atom has moved 0.8 Å away from it. At a charge of +1, it has 6 Si at 2.34 to 2.37 Å.", "The defect's own relaxation in HSE06 gained 0.00 eV at +1, 0.01 eV at 0, 0.01 eV at −1, 0.00 eV at −2 and 0.00 eV at −3.", "No figures are given for its capture of a hole at a charge of −1, since the atoms' relaxation between the two charges was calculated only in the first supercell, whose k-point can distort them falsely.", "The charge 0 is stable by only 0.10 eV, which is within this method's error, so it may not be stable at all.", "The remaining notes are on the crystal's structure and ground state.", "At its size, the gap in r²SCAN is typically 20 to 40% too narrow, by our tests, and can be under half the real one."]}, "run_times": {"this_property": ["Our DFT code, r²SCAN single point (2 atoms, 6×6×6 k-mesh): 5 s on 4 vCPUs (Intel Xeon).", "Our DFT code, HSE06 single point with band energies (2 atoms, 7×7×7 k-mesh, bands at 3 k-points): 4 s on 16 vCPUs (Intel Xeon).", "Our DFT code, r²SCAN single point with band energies (2 atoms, 432 k-points, bands at 4 k-points): 5 s on 4 vCPUs (Intel Xeon).", "Our DFT code, r²SCAN DFPT Γ-point phonons, permittivity and Born charges with their ground state (2 atoms, 7×7×7 k-mesh, 12×12×12 k-mesh for the density and further k-points of its own for the field's response): 14 s on 4 vCPUs (Intel Xeon).", "pydefect, finite-size charge corrections, 30 runs: 1 to 4 s each on 4 vCPUs (AMD EPYC), summing to 69 s.", "Our DFT code, HSE06 single point of the perfect supercell for the step to the valence-band top (54 atoms, 1 k-point): 16 s on 16 vCPUs (Intel Xeon).", "Our DFT code, HSE06 single point with band edges for the step to the valence-band top (2 atoms, 576 k-points): 12 s on 16 vCPUs (Intel Xeon).", "Its runs, timed or not, include those on the perfect crystal, and the semilocal search for the defect's structures."]}}